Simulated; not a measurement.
{"formula": "Mg2GeO4", "space_group": "Fd-3m", "property": "pair of antisites", "of": {"defect": "Ge and Mg on each other's sites", "charge": 0}, "method": {"name": "r²SCAN supercell, relaxed in a fixed cell", "program": "dft", "known_error": "It wasn't checked against measurement; in seven tests a larger cell changed it by up to 0.34 eV, and may change it by more where the two atoms aren't neighbours or leave their sites."}, "notes": ["Two nearby atoms of unlike elements, from among Ge and Mg, were exchanged in a supercell of 84 atoms that repeats every 10.1 Å, and all atoms were relaxed in the fixed cell.", "Only the neutral defect was calculated, though in a crystal with a gap a charged one may cost less.", "The remaining notes are on the crystal's structure and ground state.", "The measured crystal that matches it was made under high pressure, and may be only metastable at normal pressure.", "The gap in r²SCAN is typically 20 to 30% too narrow, by our tests."], "caution": "The crystal's structure or ground state is in some doubt; see the notes after the results.", "structure": {"origin_choice": 2, "cell": {"a": 8.248}, "sites": [["Mg", "16c", 0, 0, 0], ["Ge", "8b", 0.375, 0.375, 0.375], ["O", "32e", 0.2502, 0.2502, 0.2502]], "relaxed_in": "r²SCAN", "starting_structure": "a measured one from the Crystallography Open Database"}, "values": {"energy_to_exchange_two_nearby_atoms_eV": 2.57}, "ground_state": {"method": "r²SCAN", "program": "dft", "energy_above_hull_meV_per_atom": 0, "magnetic_order": "none"}, "notes_on_the_results": {"notes": ["The pair is Ge–Mg (3.42 Å), whose exchange takes 2.57 eV.", "The mean distance to the atoms that were nearest to each site goes from 1.78 to 1.98 Å with Mg on Ge's site and from 2.06 to 1.93 Å with Ge on Mg's site.", "The crystal's gap in r²SCAN is 4.12 eV, and the swap leaves 12.0 electrons in it, about 0.7 eV above the valence band. Further filled levels lie up to about 0.3 eV above the valence band.", "A learned potential (PET-OMat) gave DFT its first guess, and found no other low minimum by pushing the atoms around this pair, leaving aside any in which it goes back.", "The remaining notes are on the crystal's structure and ground state.", "Learned potentials relaxed some other structures of this formula and put them higher, and DFT didn't calculate them, so one may still be lower."]}, "run_times": {"this_property": ["The learned potential PET-OMat, relaxations of a supercell with an antisite pair (84 atoms, 1 defect position): 50 s on 16 vCPUs (AMD EPYC).", "r²SCAN relaxation in a fixed cell, 2 runs (84 atoms, 8 k-points, 4 steps): 61 s to 2.4 min each on 16 vCPUs (AMD EPYC).", "r²SCAN single point, 3 runs (84 atoms): from 55 s to 2.8 min (both of those: 8 k-points, spin-polarised) on 16 vCPUs (AMD EPYC), summing to 5.6 min.", "r²SCAN single point, 2 runs (14 atoms): 2 s (48 k-points) and 5 s (162 k-points) on 4 vCPUs (AMD EPYC).", "Together these used 2.7 vCPU-hours.", "Its runs, timed or not, include those on the perfect crystal."]}}